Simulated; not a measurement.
{"formula": "KNp3O9", "space_group": "Pm", "property": "effective masses", "method": {"name": "r²SCAN without spin–orbit coupling or phonons, as the bare bands' conductivity masses, averaged over each edge's carriers at 300 K", "program": "The DFT code and BoltzTraP2 26.3.1"}, "notes": ["A carrier's mass is the harmonic mean over directions.", "The distance to the next band is the least at one k-point, among the states within 0.1 eV of the edge.", "A density-of-states mass is that of one band with both spins which would hold as many carriers.", "The moments are held in their order, which a real crystal may have lost at 300 K. Another order, even of nearly the same energy, can halve or double a heavy mass.", "Values are capped at 50 mₑ. A heavier mass is only rough, and the interpolation's noise can make it far too light.", "In reality an actinide's 5f bands are much changed by spin–orbit coupling and by correlation, which are left out, so the figures for any edge that is made of them are only a rough guide.", "Coordinates of k are in the reciprocal axes of the conventional cell.", "The remaining notes are on the crystal's structure and ground state.", "A partly filled 5f shell has several states in r²SCAN, and a calculation can end in one that is up to 0.1 eV per atom above the lowest, with another gap and another ranking of the magnetic orders. An order of the 5f electrons can distort a crystal far more here than it really does: in our tests it strained a cubic one by 3.5%.", "The ground state's moments on neptunium are the spins alone, without the orbital moments that spin–orbit coupling brings. The real moments on neptunium, and their order, may be quite different, or they may vanish.", "r²SCAN puts the filled 5f levels of neptunium too high and the empty ones too low, so the real gap may be much wider than r²SCAN's, as it was by 1.5 to 2 eV in our tests of three dioxides.", "With spin–orbit coupling a gap in r²SCAN is usually too narrow, so it needn't be nearer the real one than the gap without.", "r²SCAN can choose the wrong magnetic order, or give one to a crystal that really has none."], "caution": "Some of these results are doubtful; see the notes after them.", "structure": {"cell": {"a": 7.928, "b": 4.151, "c": 8.011, "beta": 118.63}, "sites": [["K", "1a", 0, 0, 0], ["Np", "1b", 0.1053, 0.5, 0.6264], ["Np", "1b", 0.6017, 0.5, 0.6217], ["Np", "1b", 0.6078, 0.5, 0.1248], ["O", "1a", 0.1026, 0, 0.6322], ["O", "1a", 0.6114, 0, 0.1245], ["O", "1a", 0.6152, 0, 0.6443], ["O", "1b", 0.3022, 0.5, 0.8935], ["O", "1b", 0.3185, 0.5, 0.5352], ["O", "1b", 0.5133, 0.5, 0.3016], ["O", "1b", 0.7098, 0.5, 0.9508], ["O", "1b", 0.8941, 0.5, 0.7249], ["O", "1b", 0.9076, 0.5, 0.3604]], "relaxed_in": "r²SCAN", "starting_structure": "a calculated one from the Alexandria database"}, "values": {"electron_mass_mₑ": 2.0, "electron_masses_by_direction_mₑ": {"along b": 1.0, "along [101]": 1.8, "along [10−1]": "over 50"}, "electron_density_of_states_mass_mₑ": 2.6, "effective_density_of_conduction_states_at_300_K_per_cm3": 1e+20, "conduction_bottom_at": "zone-boundary point k = (0, 0.5, 0)", "distance_to_the_next_conduction_band_of_its_spin_eV": 0.04, "distance_to_the_conduction_bottom_of_the_other_spin_eV": 0.13, "hole_mass_mₑ": 4.1, "hole_masses_by_direction_mₑ": {"along b": 1.4, "at 5° from [101]": 39, "at 4° from [10−1]": "over 50"}, "hole_density_of_states_mass_mₑ": 4.1, "effective_density_of_valence_states_at_300_K_per_cm3": 2.1e+20, "valence_top_at": "zone-boundary point k = (0.5, 0, 0)", "distance_to_the_next_valence_band_of_its_spin_eV": 0.69, "distance_to_the_valence_top_of_the_other_spin_eV": 1.28}, "ground_state": {"method": "r²SCAN", "program": "dft", "energy_above_hull_meV_per_atom": 56, "magnetic_order": "ferrimagnetic"}, "notes_on_the_results": {"notes": ["Spin–orbit coupling, which is left out, takes much of r²SCAN's gap, so the real masses may be far from these, and even several times lighter.", "Electrons, whose edge lies at the zone-boundary point k = (0, 0.5, 0): 1.03 mₑ along b, 1.78 along [101] and 400 along [10−1], with a harmonic mean of 1.95. Their density-of-states mass, that of one band with both spins which would hold as many carriers as all their valleys do, is 2.56 mₑ. At the edge's own wavevector, the next band of its spin lies 0.04 eV higher. Among the states within 0.1 eV of the edge, that vertical distance is no smaller. The other spin's edge lies about 0.13 eV higher.", "Holes, whose edge lies at the zone-boundary point k = (0.5, 0, 0): 1.43 mₑ along b, 38.9 at 5° from [101] and 86 at 4° from [10−1], with a harmonic mean of 4.08. Their density-of-states mass, that of one band with both spins which would hold as many carriers as all their valleys do, is 4.06 mₑ. At the edge's own wavevector, the next band of its spin lies 0.78 eV lower. Among the states within 0.1 eV of the edge, that vertical distance falls to about 0.69 eV. The other spin's edge lies about 1.28 eV lower.", "HSE06 puts the valence top at Γ, so the holes' masses may differ from these.", "The gap of these bands, 0.20 eV, is well under HSE06's, 1.93, so their edges may be other states than the real ones, or have other shapes.", "The remaining notes are on the crystal's structure and ground state.", "The crystal's relaxation began in space group P6/mmm with 13 atoms in the primitive cell, and didn't keep that symmetry.", "Against the structure on which the magnetic orders were first compared, the lowest one's relaxation strains the crystal by up to 2.3% and shifts atoms by up to 0.88 Å."], "on_the_method": {"known_error": "We have no test on magnets or on bands as narrow as its holes', whose masses depend strongly on the functional, and whose real carriers often hop as small polarons."}}, "run_times": {"this_property": ["r²SCAN single point with band energies, 5 runs (13 atoms, 168 k-points, spin-polarised): from 87 s (bands at 64 k-points) to 2.0 min (bands at 289 k-points) on 16 vCPUs (AMD EPYC), summing to 8.6 min.", "BoltzTraP2, band interpolation and Boltzmann transport (13 atoms, 13 bands, 572 irreducible k-points): 7 s on 4 vCPUs (AMD EPYC).", "Together these used 2.3 vCPU-hours."]}}